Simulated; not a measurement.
{"formula": "PbTe", "space_group": "Fm-3m", "property": "point defect", "of": {"defect": "O on Te's site"}, "method": {"name": "r²SCAN+rVV10 supercell at one k-point, searched from several starting structures in PBEsol, corrected for its size, and set against HSE06's band edges", "program": "VASP 6.6.1, with our DFT code for the band edges and the permittivity, and pydefect 0.10.1 for the correction", "known_error": "This sort of defect wasn't checked systematically, but donors' levels deeper than 0.1 eV were 0.4 eV from measured ones on average, and anion vacancies' 0.6 eV; formation energies were 0.5 eV off for Schottky and Frenkel pairs, nearly all in halides, and a like calculation of neutral oxygen vacancies was 0.8 eV off."}, "notes": ["Charges from +2 to −2 were calculated, in a supercell of 54 atoms whose images lie 13.8 Å apart. There, at one mean-value k-point, away from Γ, VASP relaxed 19 defect structures with PBEsol, and then, with r²SCAN+rVV10, the best at each charge that the defect held. A relaxation stops, often at its first step in the second functional, once it is predicted to gain under 4 meV more in the first or 8 meV in the second, and that gain is counted. One that runs out of steps may have up to 50 meV left. The size correction (after Kumagai and Oba) uses a static permittivity of over 200.", "O₂ is taken as no richer than at 1000 K and 1 bar, and all else is at 0 K.", "An electron that might trap itself beside it wasn't sought. Only the nearest neighbours are listed, so longer bonds may be left out.", "The remaining notes are on the crystal's structure and ground state.", "The ground state's two gaps alone don't show whether spin–orbit coupling has inverted the bands.", "Without spin–orbit coupling, the gap in r²SCAN+rVV10 of a compound of Pb, Bi or Po can be far wider than the real one, as it is in PbTe and Bi₂Te₃.", "With spin–orbit coupling a gap in r²SCAN+rVV10 is usually too narrow, unless the bands are inverted, so it needn't be nearer the real one than the gap without."], "caution": "Some of these results are doubtful; see the notes after them.", "structure": {"cell": {"a": 6.491}, "sites": [["Pb", "4a", 0, 0, 0], ["Te", "4b", 0.5, 0.5, 0.5]], "relaxed_in": "r²SCAN+rVV10", "starting_structure": "a calculated one from the Materials Project"}, "values": {"host_band_gap_eV": 1.15, "stable_charges": [0, -2], "transition_levels": [{"charges": "0/-2", "above_valence_band_eV": 1.02, "below_conduction_band_eV": 0.13}], "formation_energy_with_fermi_level_at_valence_band_top_eV": {"+2": 1.79, "0": 0.98, "-1": 2.22, "-2": 3.02}, "formation_energy_with_fermi_level_in_mid_gap_eV": 0.98, "growth_for_these_energies": {"favours_the_defect": "most", "chemical_potentials_from_elements_at_0_K_eV": {"O": -1.81, "Te": -0.25}, "in_equilibrium_with": ["solid PbO from the Materials Project"]}, "capture_of_a_carrier": {"charge_before": -2, "captures": "hole", "zero_phonon_line_eV": 0.8, "relaxation_energy_eV": 0.4, "mean_phonon_energy_meV": 10, "huang_rhys_factor": 40.2, "classical_barrier_to_nonradiative_capture_eV": 0.1, "emission_peak_if_radiative_eV": 0.4, "emission_width_at_300_K_eV": 0.34}}, "ground_state": {"method": "r²SCAN+rVV10", "program": "our DFT code", "energy_above_hull_meV_per_atom": 0, "magnetic_order": "none"}, "notes_on_the_results": {"notes": ["Aligned by the mean electrostatic potential, HSE06's valence-band top lies 0.13 eV below r²SCAN+rVV10's, and its conduction-band bottom level with r²SCAN+rVV10's, whose gap is 1.02 eV with the supercell's settings. These values leave out spin–orbit coupling, which narrows the ground state's gap by 0.93 eV. Unless it is said below, a deep level stays put while those edges move, so its depth changes by that edge's shift.", "The level (0/−2) takes more than one electron at once (negative U), and there the charge −1 lies 0.22 eV higher. No positive state was found to be stable in the gap (though the crossing (+2/0) lies only 0.40 eV inside the valence band).", "At a charge of 0, it has 3 Pb at 2.29 to 2.33 Å, where Te had 6 Pb at 3.25 Å (of which 3 Pb are now 4.03 to 4.17 Å away), and lies 0.9 Å off the site. At a charge of −2, it has 4 Pb at 2.37 to 2.42 Å, where Te had 6 Pb at 3.25 Å (of which 2 Pb are now 4.12 Å away), and lies 1.2 Å off the site, and 2 Pb atoms have moved 1.2 to 1.3 Å towards the defect's site.", "At a charge of −2 the defect can capture a hole from the valence-band top, which frees 0.80 eV. The atoms then move, by 11.9 amu^½ Å in mass-weighted distance, and give 0.40 eV to phonons, so the emission peaks at 0.40 eV. Of that relaxation, 0.09 eV is the correction for the cell's size, mostly for the ions' polarisation beyond it. The motion and its forces are only those within the cell. By the forces that set off that motion, the phonons' mean energy is 10 meV, and so the Huang–Rhys factor is 40. That makes the band 0.15 eV wide at half its height in the cold, and 0.34 eV at 300 K. The two states' parabolas cross 0.10 eV up, which is the classical barrier to capture without light. Any error in HSE06's gap passes into these energies. This capture is at the level (−1/−2), 0.80 eV above the valence-band top and 0.35 eV below the conduction-band bottom. That isn't among the levels above, since the state at a charge of −1 misses being stable by 0.22 eV where it comes nearest. In that state, with one unpaired electron and 73% of the atoms' spin on seven Pb and one O, it has 4 Pb at 2.40 to 2.50 Å, where Te had 6 Pb at 3.25 Å (of which 2 Pb are now 3.98 Å away), and lies 0.8 Å off the site, and 2 Pb atoms have moved 0.8 to 0.9 Å towards the defect's site. Stiff modes rule the phonons' mean energy, so the Huang–Rhys factor is a lower bound. In our tests in GaN, this method's emission peaks were 0.15 to 0.9 eV too low.", "That near the conduction-band bottom, and at so high a charge, (0/−2) may not lie in the gap at all, given the error of the correction for the cell's size.", "With the Fermi level at the valence-band top, the formation energy is 2.61 eV at a charge of +1. By these runs that charge is never stable, and in a larger cell the defect may not keep it.", "The remaining notes are on the crystal's structure and ground state.", "The crystal's relaxation moved far from the starting structure.", "The crystal's relaxation began in space group Pnma with 8 atoms in the primitive cell, and ended within 0.03 Å of the higher symmetry of space group Fm-3m."]}, "run_times": {"this_property": ["Our DFT code, r²SCAN single point, 2 runs (2 atoms): 3 s (8×8×8 k-mesh) and 6 s (5×5×5 k-mesh) on 4 vCPUs (Intel Xeon).", "Our DFT code, r²SCAN single point with band energies, 3 runs (2 atoms): from 3 s (5×5×5 k-mesh, bands at 47 k-points) to 6 s (5×5×5 k-mesh, bands at 13 k-points) on 4 vCPUs, summing to 13 s.", "Our DFT code, HSE06 single point with band energies (2 atoms, 6×6×6 k-mesh, bands at 1 k-point): 8 s on 16 vCPUs (AMD EPYC).", "Our DFT code, r²SCAN DFPT Γ-point phonons, permittivity and Born charges with their ground state (2 atoms, 7×7×7 k-mesh, 11×11×11 k-mesh for the density and further k-points of its own for the field's response): 46 s on 4 vCPUs (AMD EPYC).", "Our DFT code, r²SCAN DFPT Γ-point phonons with their ground state (2 atoms, 11×11×11 k-mesh): 12 s on 4 vCPUs (AMD EPYC).", "pydefect, finite-size charge corrections, 21 runs: 2 to 4 s each on 4 vCPUs (AMD EPYC), summing to 61 s.", "Its runs, timed or not, include those on the perfect crystal, and any on an element, but not those behind its hull of competing phases."]}}